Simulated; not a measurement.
{"what": "The passage of one In atom through monolayer h-BN with a six-atom hole (one ring) whose 6 rim atoms each carry one H.", "series": ["Metals through monolayer h-BN with a six-atom hole (one ring) whose 6 rim atoms each carry one H (the metal changes)", "In through openings in monolayer h-BN (the opening changes)", "In through sheets with a six-atom hole (one ring) whose 6 rim atoms each carry one H (the sheet changes)"], "method": "Plane-wave PAW DFT in our DFT code, with a smooth cutoff about 510 eV, Gaussian smearing of 0.01 eV, a dipole correction and a search for lower electronic states at each minimum and top. Structures, and every value that names no other method, are from r²SCAN+rVV10 on Γ alone, at its own lattice constant. The values of HSE06+rVV10, rev-vdW-DF2, RPBE are single points at those structures, and not their own minima or saddles. HSE06's rVV10 has our DFT code's own fitted damping. RPBE has no dispersion. The periodic cell is neutral, with one guest, and the sheet free-standing, with no substrate, metal film or field. Energies are static, with no zero-point or thermal terms, and with collinear spin and no spin–orbit coupling.", "search": "The learned potential PET-MAD-S 1.6 proposed the structures: it dropped the atom on up to ten spots of each face (or of one, where they're alike) and put it at 16 random places in the sheet, all within 3.5 Å of the defect's middle, and relaxed 3 ways through, of which 2 had their minima relaxed in DFT. The minima and tops given here were then relaxed in r²SCAN+rVV10, with every atom free and the cell fixed, the tops by a climbing elastic band. The atom was also dropped into the widest channel in r²SCAN+rVV10 itself. The path is the lowest over all those hops, which may be joined through copies by symmetry. Hops that looked far lower than the highest weren't climbed. No path was tried on which the atom stays behind in place of one of the sheet's, so a lower route may exist.", "lab_check": "The barriers are unchecked, as we found no measured one for a metal's passage through a known opening. Against related measurements, mostly on supported sheets or bulk crystals, r²SCAN+rVV10 missed two of our marks. Taking a top under the free atom's energy plus 0.3 eV as passable, it gave 4 of 5 reported outcomes (3 of them inferred with DFT's help), but not the only one that was blocked, Au at bilayer silica. For K on graphene it gave a binding 46% (0.46 eV) stronger, and a height just over 7% lower, than those on graphite, against marks of 25% and 7%. It met our marks on 6 bond lengths in graphene's holes (1.2% off on average; 4 are EXAFS fits of N-doped carbon powders) and on adatoms' sites and magnetism (5 of 6 right, but not Co's site).", "known_errors": "The search can miss a lower path or minimum. A second one, with other random starts and twice the effort, moved 5 of 58 random cases' barriers by over 0.1 eV: one down by 0.4 eV (53%), and four up by 8 to 14%. Another learned potential led DFT to a barrier over 0.1 eV lower in 2 of 27 (by 4 to 5%), and to such a deeper minimum in 1 of 28 (by 7% of its binding). Cells about twice as large moved 10 barriers by 0.05 eV on average (1.5% of their mean, but 45% of the smallest), and their binding energies by up to 7%, though the cases that depend most on the k-mesh weren't among them. In 4 cases VASP, on the same structures, differed by up to 0.02 eV in the barrier (at most 8%) and up to 0.13 eV in the binding energy (29% of that one).", "definitions": "A minimum counts if the guest has pulled none of the sheet's atoms from its place and lies within 4.3 Å of the defect's axis, or else only where no other was found. A landing is the lowest such one that an atom dropped from that side relaxed into, which can lie within the sheet, or at which the proposed paths stopped at over 0.5 Å from the middle on that side, if the way from there has the same top. A barrier is the path's top over that landing, so it leaves out the energy to get away again afterwards. The binding energy is the free atom's and the empty sheet's, less that of the deepest minimum that counts, which needn't lie on the path. A height is over the sheet's middle plane, as that lies about the atom. The solid metal is tetragonal In.", "empty_sheet": {"cell": "B33N33H6", "unstrained_lattice_constant_A": 2.499, "faces_are_alike": true, "widest_straight_channel_radius_to_the_nuclei_A": 1.73, "buckling_A": 0.03, "cell_moment_muB": {"r²SCAN+rVV10": 0.0, "HSE06+rVV10": 0.0, "rev-vdW-DF2": 0.0, "RPBE": 0.0}, "highest_filled_and_lowest_empty_level_from_the_upper_vacuum_eV": {"r²SCAN+rVV10": [-6.09, -1.19], "HSE06+rVV10": [-6.64, -1.07]}, "about": "This is the lowest form that was found from starts near the plain cut. One whose atoms have hopped to other sites could be lower.", "largest_move_as_the_opening_relaxed_A": 0.18}, "free_atom_moment_muB": {"r²SCAN+rVV10": 1.0, "HSE06+rVV10": 1.0, "rev-vdW-DF2": 1.0, "RPBE": 1.0}, "energies": {"barrier_from_above_eV": {"r²SCAN+rVV10": 1.42, "HSE06+rVV10": 1.54, "rev-vdW-DF2": 1.42, "RPBE": 1.43}, "binding_energy_eV": {"r²SCAN+rVV10": 0.53, "HSE06+rVV10": 0.48, "rev-vdW-DF2": 0.5, "RPBE": 0.05}, "top_over_the_free_atom_eV": {"r²SCAN+rVV10": 0.88, "HSE06+rVV10": 1.06, "rev-vdW-DF2": 0.92, "RPBE": 1.38}, "deepest_minimum_over_the_solid_metal_eV": {"r²SCAN+rVV10": 2.11}, "top_over_the_solid_metal_eV": {"r²SCAN+rVV10": 3.53}, "deepest_minimum_over_an_adatom_on_the_perfect_sheet_eV": {"r²SCAN+rVV10": -0.21, "HSE06+rVV10": -0.17, "rev-vdW-DF2": -0.21, "RPBE": -0.16}, "top_over_an_adatom_on_the_perfect_sheet_eV": {"r²SCAN+rVV10": 1.2, "HSE06+rVV10": 1.37, "rev-vdW-DF2": 1.21, "RPBE": 1.28}}, "agreement": {"barrier_from_above": "The 4 functionals span 0.12 eV (8% of r²SCAN+rVV10's value), and agree on the sign.", "binding_energy": "The 4 functionals span 0.48 eV (91% of r²SCAN+rVV10's value), and agree on the sign.", "top_over_the_free_atom": "The 4 functionals span 0.50 eV (57% of r²SCAN+rVV10's value), and agree on the sign."}, "rates": {"about": "log₁₀ of the passages a second of an atom at the upper landing, by Arrhenius's law with an assumed, and not calculated, attempt frequency of 10¹³ per second. It leaves out getting away on the far side, and the atom's leaving by easier ways.", "at_100_C": {"r²SCAN+rVV10": -6.2, "HSE06+rVV10": -7.8, "rev-vdW-DF2": -6.2, "RPBE": -6.3, "spread_in_decades": 1.6}, "at_400_C": {"r²SCAN+rVV10": 2.4, "HSE06+rVV10": 1.5, "rev-vdW-DF2": 2.4, "RPBE": 2.3, "spread_in_decades": 0.9}}, "landing_from_above": {"height_A": 2.45, "nearest_neighbours_A": {"N": [2.78], "B": [2.82, 2.95]}, "guest_hirshfeld_moment_muB": 0.6, "guest_bader_charge_e": 0.23, "largest_move_of_a_sheet_atom_A": 0.69, "cell_moment_muB": {"r²SCAN+rVV10": 1.0, "HSE06+rVV10": 1.0, "rev-vdW-DF2": 1.0, "RPBE": 1.0}, "highest_filled_and_lowest_empty_level_from_the_upper_vacuum_eV": {"r²SCAN+rVV10": [-3.34, -2.11], "HSE06+rVV10": [-3.47, -2.03]}}, "top_of_the_path": {"height_A": 0.1, "nearest_neighbours_A": {"H": [2.13, 2.3, 2.33], "B": [2.62]}, "guest_hirshfeld_moment_muB": 0.51, "guest_bader_charge_e": 0.3, "largest_move_of_a_sheet_atom_A": 1.41, "cell_moment_muB": {"r²SCAN+rVV10": 1.0, "HSE06+rVV10": 1.0, "rev-vdW-DF2": 1.0, "RPBE": 1.0}, "highest_filled_and_lowest_empty_level_from_the_upper_vacuum_eV": {"r²SCAN+rVV10": [-3.62, -2.44], "HSE06+rVV10": [-3.79, -2.35]}, "energy_of_bending_the_sheet_alone_eV": 1.21}, "path": {"about": "From above to below, in r²SCAN+rVV10. Energies count from the landing from above, and the images' include the smearing's entropy.", "steps": [{"minimum_eV": 0.0, "height_A": 2.45, "nearest_neighbours_A": {"N": [2.78], "B": [2.82, 2.95]}}, {"hop": "climbed", "top_eV": 1.42, "images_height_A": [2.45, 2.49, 2.38, 2.41, 2.17, 0.1, -2.12, -2.36, -2.45], "images_eV": [0.0, 0.04, 0.13, 0.02, 0.27, 1.42, 0.27, 0.02, 0.0], "images_cell_moment_muB": [1.0, 1.0, 1.0, 1.0, 1.0, 1.0, 1.0, 1.0, 1.0], "its_dips_relaxed": [{"minimum_eV": 0.0, "height_A": 2.45, "nearest_neighbours_A": {"N": [2.78], "B": [2.82, 2.95]}}]}, {"minimum_eV": 0.0, "height_A": -2.45, "nearest_neighbours_A": {"N": [2.78], "B": [2.82, 2.95]}}], "crosses_this_far_from_the_axis_A": 0.4}, "structures": {"about": "Cartesian positions in Å, from r²SCAN+rVV10, of the guest and of 24 of the sheet's atoms about its way.", "cell": [[14.996, 0.0, 0.0], [-7.498, 12.987, 0.0], [0.0, 0.0, 14.0]], "empty": ["B -1.25 3.62 0.00", "N 0.00 2.95 0.00", "B 2.51 -2.89 0.01", "N 2.56 -1.48 0.01", "B 2.53 1.46 0.01", "N 3.75 0.73 0.01", "B 1.25 3.62 0.00", "N 2.51 2.89 0.01", "B 3.76 -0.72 0.01", "N -3.75 0.73 -0.01", "B -2.51 -2.89 -0.01", "N -1.25 -3.62 -0.01", "B -3.76 -0.72 -0.01", "N -2.56 -1.48 -0.02", "B -2.53 1.46 -0.01", "N -2.51 2.89 0.00", "B 0.00 -2.92 0.00", "N 1.25 -3.62 0.00", "H 0.00 -1.73 -0.01", "H -1.69 -0.97 -0.02", "H -1.50 0.86 -0.01", "H 0.00 1.95 0.01", "H 1.50 0.86 0.01", "H 1.69 -0.97 0.02"], "landing_from_above": ["In -2.50 0.30 2.33", "B -1.25 3.62 -0.07", "N 0.00 2.95 -0.02", "B 2.51 -2.89 0.09", "N 2.56 -1.47 0.13", "B 2.53 1.46 0.09", "N 3.75 0.73 0.09", "B 1.25 3.61 0.02", "N 2.51 2.89 0.06", "B 3.76 -0.72 0.10", "N -3.75 0.72 -0.12", "B -2.51 -2.90 -0.02", "N -1.25 -3.61 0.02", "B -3.77 -0.73 -0.13", "N -2.55 -1.47 -0.08", "B -2.49 1.45 -0.25", "N -2.50 2.89 -0.13", "B 0.00 -2.92 0.06", "N 1.25 -3.61 0.08", "H 0.00 -1.72 0.07", "H -1.69 -0.96 -0.20", "H -1.53 0.89 -0.70", "H -0.02 1.94 0.01", "H 1.49 0.86 0.10", "H 1.69 -0.97 0.16"], "top_of_the_path": ["In -0.43 -0.02 0.06", "B -1.26 3.64 0.52", "N 0.00 3.03 0.85", "B 2.51 -2.89 -0.26", "N 2.57 -1.48 -0.09", "B 2.60 1.48 0.66", "N 3.77 0.73 0.29", "B 1.27 3.65 0.60", "N 2.54 2.91 0.56", "B 3.76 -0.72 0.08", "N -3.74 0.71 -0.09", "B -2.52 -2.92 -0.56", "N -1.26 -3.64 -0.62", "B -3.78 -0.71 -0.32", "N -2.61 -1.48 -0.71", "B -2.57 1.44 0.39", "N -2.50 2.89 0.36", "B 0.02 -2.99 -0.81", "N 1.26 -3.62 -0.45", "H 0.06 -1.94 -1.40", "H -1.96 -1.02 -1.33", "H -1.93 0.88 1.29", "H 0.01 2.10 1.22", "H 1.67 0.88 1.10", "H 1.68 -0.99 -0.02"]}, "run_times": ["relaxation with r²SCAN+rVV10 in our DFT code (2 atoms): 4 s on 8 vCPUs (AMD EPYC).", "starting structures, relaxed by the learned potential PET-MAD-S 1.6 (72 atoms): 82 s on 4 vCPUs (AMD EPYC).", "r²SCAN+rVV10 relaxations in our DFT code, with searches for lower electronic states, 12 runs (72 to 73 atoms): 33 to 174 s each on 16 vCPUs (AMD EPYC).", "a search for resting places and paths, by the learned potential PET-MAD-S 1.6 (73 atoms): 889 s on 8 vCPUs (AMD EPYC).", "r²SCAN+rVV10 climbing elastic band in our DFT code, with a search for lower electronic states at its top, 2 runs (73 atoms): 704 to 768 s each on 16 vCPUs (AMD EPYC).", "single points in our DFT code, with searches for lower electronic states, by r²SCAN+rVV10, rev-vdW-DF2, RPBE, 4 runs (1 to 73 atoms): 70 to 274 s each on 16 vCPUs (AMD EPYC).", "HSE06+rVV10 single point in our DFT code, started from r²SCAN+rVV10's, with searches for lower electronic states, 4 runs (1 to 73 atoms): 19 to 37 s each on one H200.", "single points in our DFT code, with searches for lower electronic states, by r²SCAN+rVV10 (72 atoms): 19 s on 16 vCPUs (AMD EPYC).", "r²SCAN+rVV10 relaxation of the solid metal in our DFT code (1 atoms): 18 s on 8 vCPUs (AMD EPYC)."]}